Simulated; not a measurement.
{"formula": "ZnGaAlTeSe3", "space_group": "P1", "property": "lattice thermal conductivity", "of": {"temperature_K": 300}, "method": {"name": "the phonons' Boltzmann equation with three-phonon, four-phonon and isotope scattering, and wave-like tunnelling between branches, on forces from r²SCAN+rVV10", "program": "The DFT code, phono3py 4.13 and FourPhonon 1.3, with our own scripts for the force constants", "known_error": "In our test of r²SCAN near 300 K on 44 crystals that are bonded in three dimensions, it lay typically 13% above single crystals' measured values and 50% above polycrystals', and one in ten was off by a factor of 2."}, "notes": ["Ga and Al are ordered here on sites with like surroundings, over which a real sample may mix them at random. The conductivity is the ordered model's. Scattering by disorder is left out, so the disordered alloy's may be several times lower, above all where it mixes unlike masses.", "The conductivity is a mean over directions, for the perfect lattice as it is at 0 K, whether or not that survives to this temperature.", "The force constants were fitted to the forces in 296 randomly displaced supercells, with Born charges found by perturbation theory with r²SCAN.", "The strongest bonds set the cubic forces' share, which says little of a loosely held atom.", "The carriers' medians are weighted by the heat that each mode carries, and that of the free path needn't be the product of the other two. These medians follow whichever modes still carry the heat, so more scattering can raise them.", "Branches are counted from the lowest at each wavevector.", "The phonons' mesh has 1,573 wavevectors, and a listed mode's share of the heat is that of all its equivalent wavevectors together. The modes nearest Γ also stand for the longer waves that the mesh misses, so their shares, and those of the lowest frequencies, depend on the mesh.", "Tunnelling between branches is in the conductivity, and is left out of the shares of the heat and of the medians.", "The grains' walls are taken to scatter every phonon. The values by axis within one grain include tunnelling.", "An element's sites are numbered in the order in which the structure lists them.", "Wavevectors q are in the reciprocal axes of the conventional cell.", "The values leave out spin–orbit coupling.", "The remaining notes are on the crystal's structure and ground state.", "The gap in r²SCAN+rVV10 is typically 20 to 30% too narrow, by our tests.", "With spin–orbit coupling a gap in r²SCAN+rVV10 is usually too narrow, so it needn't be nearer the real one than the gap without."], "structure": {"cell": {"a": 5.646, "b": 5.669, "c": 6.771, "alpha": 113.42, "beta": 113.74, "gamma": 91.04}, "sites": [["Zn", "1a", 0, 0, 0], ["Ga", "1a", 0.2261, 0.7413, 0.4876], ["Al", "1a", 0.4832, 0.518, 0.0021], ["Te", "1a", 0.6199, 0.1418, 0.7199], ["Se", "1a", 0.1025, 0.6117, 0.7395], ["Se", "1a", 0.3775, 0.3831, 0.257], ["Se", "1a", 0.8571, 0.8846, 0.2559]], "relaxed_in": "r²SCAN+rVV10", "starting_structure": "a calculated one from the Open Quantum Materials Database"}, "values": {"conductivity_W_per_m_K": 7.8, "conductivity_by_axis_W_per_m_K": {"a": 7.1, "b": 7.1, "c": 9.0}, "principal_conductivities_W_per_m_K": [6.7, 7.3, 9.3], "isotopically_pure_conductivity_W_per_m_K": 8.0, "conductivity_in_100_nm_grains_W_per_m_K": 3.9, "conductivity_by_axis_within_one_100_nm_grain_W_per_m_K": {"a": 3.6, "b": 3.6, "c": 4.4}, "frequency_below_which_heat_is_carried_in_100_nm_grains_cm-1": {"50%": 49, "90%": 97}, "percent_of_heat_by_the_lowest_three_branches_in_100_nm_grains": 77, "lattice_thermal_diffusivity_mm2_per_s": 5.1, "isochoric_heat_capacity_MJ_per_m3_K": 1.52, "heat_carriers": {"median_free_path_nm": 110, "median_speed_km_per_s": 2.2, "median_lifetime_ps": 45, "percent_of_heat_capacity_that_carries_half_the_heat": 1.2}, "frequency_below_which_heat_is_carried_cm-1": {"50%": 39, "90%": 75}, "percent_of_heat_by_frequency_cm-1": {"0 to 10": 2, "10 to 20": 15, "20 to 30": 17, "30 to 40": 18, "40 to 50": 18, "50 to 60": 14, "60 to 70": 5, "70 to 80": 3, "80 to 90": 2, "90 to 100": 2, "over 100": 5}, "percent_of_heat_by_branch": {"1": 36, "2": 29, "3": 22, "4": 2, "5": 2, "6": 2, "7 to 21": 6}, "modes_that_carry_the_most_heat": [{"branch": 1, "at": "q = (1/13, 0, 0)", "equivalent_wavevectors": 2, "frequency_cm-1": 10, "speed_km_per_s": 2.8, "lifetime_ps": 330, "percent_of_heat": 1.6}, {"branch": 3, "at": "q = (1/13, 0, 0)", "equivalent_wavevectors": 2, "frequency_cm-1": 19, "speed_km_per_s": 3.9, "lifetime_ps": 150, "percent_of_heat": 1.4}, {"branch": 1, "at": "q = (0, 1/11, 0)", "equivalent_wavevectors": 2, "frequency_cm-1": 13, "speed_km_per_s": 2.7, "lifetime_ps": 250, "percent_of_heat": 1.4}, {"branch": 3, "at": "q = (0, 0, 1/11)", "equivalent_wavevectors": 2, "frequency_cm-1": 20, "speed_km_per_s": 3.8, "lifetime_ps": 140, "percent_of_heat": 1.4}, {"branch": 1, "at": "q = (0, 1/11, −1/11)", "equivalent_wavevectors": 2, "frequency_cm-1": 12, "speed_km_per_s": 2.4, "lifetime_ps": 270, "percent_of_heat": 1.1}, {"branch": 3, "at": "q = (0, 1/11, 0)", "equivalent_wavevectors": 2, "frequency_cm-1": 22, "speed_km_per_s": 3.7, "lifetime_ps": 110, "percent_of_heat": 1.1}, {"branch": 3, "at": "q = (1/13, 0, −1/11)", "equivalent_wavevectors": 2, "frequency_cm-1": 24, "speed_km_per_s": 4.2, "lifetime_ps": 87, "percent_of_heat": 1.0}, {"branch": 1, "at": "q = (0, 0, 1/11)", "equivalent_wavevectors": 2, "frequency_cm-1": 14, "speed_km_per_s": 2.6, "lifetime_ps": 220, "percent_of_heat": 1.0}], "heat_capacity_weighted_anharmonic_linewidth_percent_of_frequency": 0.74, "cubic_forces_at_classical_thermal_displacements_percent_of_harmonic": 18, "four_phonon_percent_of_heat_carrying_phonons_scattering": 8, "tunnelling_percent_of_conductivity": 1}, "ground_state": {"method": "r²SCAN+rVV10", "program": "dft", "energy_above_hull_meV_per_atom": 29, "magnetic_order": "none"}, "notes_on_the_results": {"notes": ["The direction of the lowest principal value lies 40° from a.", "The conductivity would be 9% higher without four-phonon scattering, and 1% lower in the relaxation-time approximation.", "Our own correction for the longest sound waves, which phono3py's mesh samples poorly, gives 10% of the conductivity.", "By the fitted force constants, the lowest optical mode at Γ is 74 cm⁻¹, with 35% of its kinetic energy on Se (13% on Se1 and 12% on Se3), 28% on Te and 27% on Zn; and the lowest mode of the waves that double the cell, at q = (0, 1/2, 1/2), is 45 cm⁻¹, with 38% of its kinetic energy on Se (19% on Se2 and 13% on Se3), 29% on Te, 18% on Ga and 11% on Zn. A mode can be low because its atoms are heavy, so these shares needn't show which atom is held most loosely.", "A separate calculation of its harmonic spectrum, by frozen waves, found no imaginary mode at its own wavevectors."]}, "run_times": {"this_property": ["Drawing of randomly displaced supercells: 1 s on 4 vCPUs (AMD EPYC).", "r²SCAN+rVV10 single point, 200 runs: from 6 s (21 atoms, 18 k-points) to 17 s (35 atoms, 9 k-points) on 16 vCPUs, summing to 34 min.", "r²SCAN+rVV10 single point, 100 runs: from 15 s (21 atoms, 12 k-points) to 30 s (28 atoms, 9 k-points) on 4 vCPUs (AMD EPYC), summing to 36 min.", "r²SCAN DFPT permittivity and Born charges with their ground state (7 atoms, 100 k-points, further k-points of its own for the field's response): 60 s on 16 vCPUs (AMD EPYC).", "phono3py and FourPhonon, phonon Boltzmann transport with three-phonon scattering and randomly sampled four-phonon processes, after a fit of force constants to given forces (7 atoms, 1,573 three-phonon q-points): 12 min on 16 vCPUs (AMD EPYC).", "Together these used 15 vCPU-hours."]}}